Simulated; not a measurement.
{"formula": "SrAg2InF8", "space_group": "P-1", "property": "electronic permittivity and Born charges", "method": {"name": "HSE06 perturbation theory, with the ions held, on the structure from r²SCAN, in its magnetic order", "program": "dft", "known_error": "In our tests of HSE06 on 15 magnetic insulators, beside four in which it gave no value or didn't finish, the electronic permittivity was typically 6% from the measured one, and no crystal's mean error was much over 10%, except in two compounds of Eu, whose values were 20 and 51% too high, but no tested crystal had a moment on a 4d or 5d metal."}, "notes": ["The indices and the reflectance, at normal incidence, hold well below the gap and above the vibrations, and the polarisability is by Clausius and Mossotti's relation. A single permittivity is a mean over directions, and the single index and the reflectance follow from the mean electronic permittivity. The principal indices are listed lowest first, and the birefringence is their spread.", "Tensors have x along a and y in the plane of a and b, and a Born tensor is that of the atom at its site's listed position, with a row for each direction of the field. An element's sites are numbered in the structure's order.", "The structure's stability wasn't tested in HSE06.", "The remaining notes are on the crystal's structure and ground state.", "r²SCAN can choose the wrong magnetic order, or give one to a crystal that really has none."], "caution": "Some of these results are doubtful; see the notes after them.", "values": {"electronic_permittivity": 5.19, "refractive_index": 2.28, "principal_refractive_indices": [1.566, 1.637, 3.231], "birefringence": 1.665, "reflectance_below_the_gap": 0.152, "electronic_polarisability_Å3_per_formula_unit": 23.7, "electronic_permittivity_tensor": [[2.47, -0.01, 0.38], [-0.01, 2.68, -0.17], [0.38, -0.17, 10.4]], "born_charges_e": [{"site": "Ag", "mean": 1.76, "tensor": [[1.67, -0.07, 0], [-0.12, 1.89, 0.25], [0.27, 0.11, 1.71]]}, {"site": "Sr", "mean": 1.9, "tensor": [[2.44, -0.02, -0.11], [0.06, 2.57, 0.1], [-0.05, -0.5, 0.69]]}, {"site": "In", "mean": 4.43, "tensor": [[3.33, 0.09, 0.21], [0.2, 3.54, -0.18], [0.56, 0.85, 6.43]]}, {"site": "F1", "mean": -1.28, "tensor": [[-1.11, 0.06, 0.03], [0.06, -1.13, -0.14], [0.11, -1.12, -1.61]]}, {"site": "F2", "mean": -1.45, "tensor": [[-1.15, 0.22, -0.08], [0.13, -1.29, 0.25], [-0.38, 1.31, -1.92]]}, {"site": "F3", "mean": -2.35, "tensor": [[-1.24, -0.29, -0.17], [-0.17, -1.22, -0.02], [-0.26, -1.52, -4.6]]}, {"site": "F4", "mean": 0.17, "tensor": [[-1.05, 0.04, 0.17], [-0.03, -1.31, -0.3], [0, 1.06, 2.86]]}]}, "structure": {"cell": {"a": 4.141, "b": 5.489, "c": 7.517, "alpha": 92.87, "beta": 89.76, "gamma": 93.33}, "sites": [["Ag", "2i", 0.488, 0.4968, 0.745], ["Sr", "1a", 0, 0, 0], ["In", "1b", 0, 0, 0.5], ["F", "2i", 0.05, 0.768, 0.2709], ["F", "2i", 0.0448, 0.7641, 0.7097], ["F", "2i", 0.4474, 0.2256, 0.5114], ["F", "2i", 0.5019, 0.2602, 0.0127]], "relaxed_in": "r²SCAN", "starting_structure": "a calculated one from the Alexandria database"}, "ground_state": {"method": "r²SCAN", "program": "dft", "energy_above_hull_meV_per_atom": 52, "magnetic_order": "ferromagnetic", "kind_of_order_is_decided_in_this_method": false}, "notes_on_the_results": {"notes": ["Where the gap without exact exchange is narrow or closed, as it is here, HSE06's electronic permittivity can be far off.", "The remaining notes are on the crystal's structure and ground state.", "The magnetic order is undecided, since the lowest states are too close to rank with confidence.", "Without a U, the gap in r²SCAN of a compound with moments on an open d shell can be several times too narrow."]}, "run_times": {"this_property": ["HSE06 single point (12 atoms, 48 k-points, spin-polarised): 24 s on 16 vCPUs (AMD EPYC).", "HSE06 DFPT permittivity and Born charges with their ground state (12 atoms, 48 k-points, 144-point k-mesh for the field's response in a reduced basis, 192-point k-mesh for the sum of the electric susceptibility, 24-point k-mesh for the exact exchange in that response, spin-polarised): 79 min on 32 vCPUs (Intel Xeon).", "Together these used 42 vCPU-hours."]}}